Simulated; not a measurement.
{"formula": "TiRhIn5", "space_group": "P4/mmm", "property": "orbital make-up of the electronic states", "method": {"name": "r²SCAN, with Löwdin's projections of the states", "program": "our DFT code", "known_error": "In our tests on 61 crystals, our DFT code and VASP agreed within 0.05 eV on a centre and 1 point on a share nine times in ten, but another choice of orbitals often changes a share by 10 to 60% of itself, and typically moves a centre by 0.1 eV, or by 0.3 for an early metal's d and 0.7 for a metal's p."}, "notes": ["Our DFT code projects the states on free atoms' orbitals, made orthogonal by Löwdin's method, and our own script averages over energy, so counts and shares are approximate.", "A shell's centre is the mean energy of the middle 80% of its filled states, over all its element's atoms, and its marks are the means around their 10% and 90% points. Its count includes its share of the bonds, so a formally empty shell has one too.", "Energies are from the Fermi level, and states are counted down to −12 eV, or −17 for Ti 3d, In 5s and In 5p. A shell may have gaps between its marks, so its centre is a mean and needn't be a level. Weight in a distant band can pull a mark far out, and the centre too.", "Densities of states are of both spins, and are converged to about 5%, except beside narrow peaks and in dips. Those at the Fermi level are averaged over about 0.1 eV, so beside a steep edge they take in its tail.", "The rest of the states lies in shells that aren't named, such as most elements' outer s, or in no orbital, as between the atoms. Most metals' empty p shells aren't projected on, so their neighbours' counts and shares take in part of that weight.", "These states are calculated without spin–orbit coupling, which would split In 5p.", "The remaining notes are on the crystal's structure and ground state.", "r²SCAN can give a metal moments that are too large, or that the real one lacks, and can choose the wrong order."], "structure": {"cell": {"a": 4.524, "c": 7.167}, "sites": [["Ti", "1a", 0, 0, 0], ["Rh", "1b", 0, 0, 0.5], ["In", "1c", 0.5, 0.5, 0], ["In", "4i", 0, 0.5, 0.2891]], "relaxed_in": "r²SCAN", "starting_structure": "a calculated one from the Alexandria database"}, "values": {"filled_shells": {"Ti 3d": {"electrons_per_atom": 3.0, "centre_eV": -1.51, "lower_mark_eV": -4.3, "upper_mark_eV": -0.2}, "Rh 4d": {"electrons_per_atom": 8.5, "centre_eV": -2.68, "lower_mark_eV": -4.3, "upper_mark_eV": -1.3}, "In 5s": {"electrons_per_atom": 1.0, "centre_eV": -6.25, "lower_mark_eV": -9.3, "upper_mark_eV": -2.6}, "In 5p": {"electrons_per_atom": 2.1, "centre_eV": -3.81, "lower_mark_eV": -8.0, "upper_mark_eV": -1.0}}, "states_at_the_fermi_level_per_eV_per_atom": 0.49, "mean_states_per_eV_per_atom_in_ranges_from_the_fermi_level": {"−1.5 to 0 eV": 0.45, "−0.3 to 0 eV": 0.41, "0 to 0.3 eV": 0.42, "0 to 1.5 eV": 0.71}, "shares_at_the_fermi_level_percent": {"Ti 3d": 49, "In 5p": 28, "Rh 4d": 10, "In 5s": 8, "the rest": 5}, "states_at_the_fermi_level_per_eV_per_atom_of_its_element": {"Ti 3d": 1.7, "Rh 4d": 0.34, "In 5s": 0.052, "In 5p": 0.2}}, "ground_state": {"method": "r²SCAN", "program": "our DFT code", "energy_above_hull_meV_per_atom": 74, "magnetic_order": "antiferromagnetic"}, "notes_on_the_results": {"notes": ["Within 1.5 eV of the Fermi level the density of states, per eV and atom and averaged over about 0.1 eV, is highest (0.97) at +0.75 eV. Within 1.5 eV of the Fermi level it is lowest (0.31) at +0.30 eV."]}, "run_times": {"this_property": ["Our DFT code, r²SCAN single point with density of states (14 atoms, 180 k-points, 1,089-point k-mesh for the density of states, spin-polarised): 35 s on 16 vCPUs (AMD EPYC)."]}}